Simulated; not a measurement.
{"formula": "Nd(SH)2Cl", "space_group": "P2_1/m", "property": "relaxed structure and formation energy", "method": {"name": "r²SCAN", "program": "our DFT code", "known_error": "On compounds of trivalent lanthanides with 4f in the core in our tests, it missed measured volumes by 1.5% and five formation enthalpies by 0.1 eV per atom on average. Its competing phases and elements may have used any of our builds. Put on one zero, their energies agreed within 0.13 meV per atom in nine of ten, but about one magnetic run in fifty ended in another state."}, "notes": ["A learned potential took the relaxation's first steps, and DFT finished it. No distortion of lower symmetry was looked for, except any that an order of spins or orbitals brings, so the crystal may be unstable against one.", "The hull is built from a list of measured and predicted phases of these elements, in the same method. Most of those were relaxed by a learned potential and then loosely by DFT, which in a few left the potential's cell as it was.", "The formation energy leaves out zero-point energy, which matters with so much hydrogen.", "A label such as H1 counts that element's sites, in the structure's order.", "Our list of phases has no other structure of this formula, so none was compared.", "Nd is calculated as trivalent, with its 4f electrons held in the core, so their moment and levels are left out. Its PAW file is pslibrary's, regenerated with an added f projector that was set by agreement with VASP.", "Holding 4f in the core leaves false steps in formation energy from one lanthanide to the next. The energy above the hull mostly cancels these steps. A frozen 4f shell overstates the lanthanides' contraction. In our r²SCAN tests against measured cells, insulators' volumes were typically 2% too large with Pr or Nd and 1 to 2% too small with Dy to Tm, against 0.5% too large with Y, La or Lu.", "The gap in r²SCAN is usually too narrow, but the 4f levels that are left out, above all Pr's and Tb's, can really lie inside a wide gap, and make the real one narrower still."], "values": {"formation_energy_eV_per_atom": -1.365, "energy_above_hull_meV_per_atom": 0, "band_gap_eV": 2.96, "gap_is_direct": true, "least_direct_gap_eV": 2.96, "density_g_per_cm3": 3.61, "volume_Å3_per_atom": 18.84, "magnetic_order_without_4f_moments": "none", "dimensions_of_bonding": 3, "is_polar": false, "nearest_neighbours_Å": {"H–S": 1.34, "Nd–Cl": 2.95}, "neighbours": {"Nd": "3 Cl (2 at 2.95 and 1 at 2.97 Å) and 6 S at 2.96 to 3.06 Å [NdCl₃S₆ tricapped trigonal prism]", "H1": "1 S at 1.34 Å", "H2": "1 S at 1.34 Å", "S1": "1 H at 1.34 Å and 3 Nd (2 at 2.98 and 1 at 3.03 Å)", "S2": "1 H at 1.34 Å and 3 Nd (2 at 2.96 and 1 at 3.06 Å)", "Cl": "3 Nd (2 at 2.95 and 1 at 2.97 Å)"}, "lowest_mixture_of_other_formulas": [{"formula": "H2S", "space_group": "Pbcm", "share_of_atoms": 0.5, "formation_energy_eV_per_atom": -0.171, "structure_is_from": "the Materials Project"}, {"formula": "NdSCl", "space_group": "P2_1/c", "share_of_atoms": 0.5, "formation_energy_eV_per_atom": -2.53, "structure_is_by_analogy": true}], "energy_above_that_mixture_meV_per_atom": -15}, "structure": {"cell": {"a": 7.712, "b": 4.324, "c": 7.721, "beta": 118.57}, "sites": [["Nd", "2e", 0.1636, 0.25, 0.3356], ["H", "2e", 0.2654, 0.25, 0.8986], ["H", "2e", 0.6038, 0.25, 0.8647], ["S", "2e", 0.1015, 0.25, 0.9179], ["S", "2e", 0.5834, 0.25, 0.6822], ["Cl", "2e", 0.809, 0.25, 0.3928]], "relaxed_in": "r²SCAN", "before_relaxation": {"source": "a calculated one, made by putting other elements into a structure from the Materials Project or the Crystallography Open Database and relaxing it with the learned potential PET-OMat", "space_group": "P2_1/m", "cell": {"a": 7.725, "b": 4.363, "c": 7.747, "beta": 118.9}, "sites": [["Nd", "2e", 0.1626, 0.25, 0.3362], ["H", "2e", 0.2666, 0.25, 0.9028], ["H", "2e", 0.6074, 0.25, 0.8646], ["S", "2e", 0.1, 0.25, 0.9182], ["S", "2e", 0.5863, 0.25, 0.6814], ["Cl", "2e", 0.8094, 0.25, 0.3927]]}}, "notes_on_the_results": {"notes": ["Through its 6 S and 3 Cl, Nd shares faces with 2 Nd, and edges with 6 Nd.", "The formation energy is relative to double hcp Nd, H₂ molecules, orthorhombic S₈ and Cl₂ molecules.", "No moments survive from a start with parallel spins.", "The band gap is direct, at Γ."]}, "run_times": {"relaxation_and_ground_state": ["The learned potential PET-OMat, first guess at the structure, which DFT may not use (12 atoms): 13 s on 4 vCPUs (AMD EPYC).", "Our DFT code, r²SCAN single point, 2 runs (12 atoms): 11 s (48 k-points, spin-polarised) and 12 s (180 k-points) on 4 vCPUs (Intel Xeon).", "Our DFT code, r²SCAN relaxation (12 atoms, 48 k-points, 6 steps): 14 s on 4 vCPUs (Intel Xeon).", "Our DFT code, r²SCAN single point with band energies (12 atoms, 48 k-points, bands at 94 k-points): 7 s on 16 vCPUs (Intel Xeon).", "Our DFT code, r²SCAN single point with band energies (12 atoms, 48 k-points, bands at 5 k-points): 8 s on 4 vCPUs (Intel Xeon).", "Together these used 5.7 vCPU-minutes."]}}